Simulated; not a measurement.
{"formula": "ScMn10Si2", "space_group": "Cmcm", "property": "electric field gradients and quadrupole couplings", "method": {"name": "r²SCAN", "program": "dft", "known_error": "In our tests on 74 crystals, none a known magnet or with a U, 83 quadrupole couplings lay typically 10% from the measured ones, but small ones can be far off, and in four salts with nearly degenerate d orbitals Fe's Mössbauer splittings were mostly 1.6 to 3 times too large."}, "notes": ["The gradients are for atoms at rest. Vzz is the tensor's principal value of largest size. A coupling is the size of eQVzz/h, for the isotope's tabulated quadrupole moment Q (Stone, IAEA, INDC(NDS)-0833, 2021). A site's number counts its element's sites in the structure's order.", "The remaining notes are on the crystal's structure and ground state.", "r²SCAN can give a metal moments that are too large, or that the real one lacks, and can choose the wrong order.", "r²SCAN's large moments on Mn made several metals' volumes over 5% too large in our tests."], "caution": "Some of these results are doubtful; see the notes after them.", "values": {"sites": {"Sc": {"Vzz_1e21_V_per_m2": 1.26, "asymmetry": 0.93, "Vzz_axis": "towards a neighbouring Mn", "isotope": "45Sc", "quadrupole_coupling_size_MHz": 6.7, "highest_NQR_line_MHz": 1.3}, "Mn1": {"Vzz_1e21_V_per_m2": 3.5, "asymmetry": 0.54, "isotope": "55Mn", "quadrupole_coupling_size_MHz": 27.9, "highest_NQR_line_MHz": 7.98}, "Mn2": {"Vzz_1e21_V_per_m2": 3.22, "asymmetry": 0.8, "isotope": "55Mn", "quadrupole_coupling_size_MHz": 25.7, "highest_NQR_line_MHz": 7.02}, "Mn3": {"Vzz_1e21_V_per_m2": 2.79, "asymmetry": 0.24, "isotope": "55Mn", "quadrupole_coupling_size_MHz": 22.2, "highest_NQR_line_MHz": 6.6}, "Mn4": {"Vzz_1e21_V_per_m2": 4.54, "asymmetry": 0.22, "isotope": "55Mn", "quadrupole_coupling_size_MHz": 36.2, "highest_NQR_line_MHz": 10.8}, "Mn5": {"Vzz_1e21_V_per_m2": 2.92, "asymmetry": 0.28, "isotope": "55Mn", "quadrupole_coupling_size_MHz": 23.3, "highest_NQR_line_MHz": 6.9}, "Si": {"Vzz_1e21_V_per_m2": -3.31, "asymmetry": 0.59}}}, "structure": {"cell": {"a": 8.731, "b": 9.869, "c": 8.48}, "sites": [["Sc", "4c", 0, 0.1157, 0.25], ["Mn", "8e", 0.2254, 0, 0], ["Mn", "8f", 0, 0.1516, 0.5946], ["Mn", "8f", 0, 0.385, 0.0747], ["Mn", "8g", 0.14, 0.6243, 0.25], ["Mn", "8g", 0.2603, 0.871, 0.25], ["Si", "8d", 0.25, 0.25, 0]], "relaxed_in": "r²SCAN", "starting_structure": "a calculated one from the Alexandria database"}, "ground_state": {"method": "r²SCAN", "program": "dft", "energy_above_hull_meV_per_atom": 49, "magnetic_order": "ferrimagnetic", "kind_of_order_is_decided_in_this_method": false}, "notes_on_the_results": {"notes": ["At Mn1, Mn2, Mn3, Mn4, Mn5 and Si, a coarser mesh of k-points may change the gradient by up to a quarter, or by 0.04 × 10²¹ V/m² where it is small.", "The gradients are those of the magnetic state, whose order, uneven filling of the orbitals or slight distortion can give a site a gradient or an asymmetry that the structure's symmetry forbids. Where it makes a site's atoms differ, the largest is given. Vzz runs from +2.65 to +3.50 at Mn1, from −3.61 to +4.54 at Mn4 and from +2.50 to +2.92 at Mn5. An NQR line leaves out the hyperfine field of that order, which would split it.", "Where the asymmetry is near 1, Vzz's sign and axis say little.", "The remaining notes are on the crystal's structure and ground state.", "The magnetic order is undecided, since the runs disagree on how the lowest states rank.", "In its magnetic order, a distortion shifts atoms by up to 0.06 Å, which is averaged out in the structure that is given."]}, "run_times": {"this_property": ["r²SCAN single point with electric field gradients, 2 runs (26 atoms, spin-polarised): 1.7 min (300 k-points) and 3.6 min (150 k-points) on 16 vCPUs."]}}